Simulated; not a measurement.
{"formula": "Sr2GaAlSe5", "space_group": "Cmc2_1", "property": "point defect", "of": {"defect": "Ga on Sr's site", "site": ["Sr", "4a", 0, 0.1231, 0.3794]}, "method": {"name": "HSE06 supercell at one k-point, with the atoms held where r²SCAN+rVV10 left them after a search in PBEsol, and corrected for its size", "program": "VASP 6.6.1, with our DFT code for the band gap and the permittivities, and pydefect 0.10.1 for the correction"}, "notes": ["Charges from +1 to −1 were calculated, in a supercell of 54 atoms whose images lie 11.0 Å apart. There, at one mean-value k-point, away from Γ, VASP relaxed 13 defect structures with PBEsol, and then, with r²SCAN+rVV10, the best at each charge that the defect held. A relaxation stops, often at its first step in the second functional, once it is predicted to gain under 4 meV more in the first or 8 meV in the second, and that gain is counted. One that runs out of steps may have up to 50 meV left. The size correction (after Kumagai and Oba) uses a static permittivity of 12.5 to 16.3 by axis. Of two sites it is on the one that is lowest at a charge of +1, by 0.10 eV in PBEsol. Its other charges were started only there, and on another site its levels may differ.", "Only the nearest neighbours are listed, so longer bonds may be left out.", "The remaining notes are on the crystal's structure and ground state.", "The gap in r²SCAN+rVV10 is typically 20 to 30% too narrow, by our tests."], "caution": "Some of these results are doubtful; see the notes after them.", "values": {"host_band_gap_eV": 2.27, "stable_charges": [1, -1], "further_charges_may_be_stable": true, "transition_levels": [{"charges": "+1/-1", "above_valence_band_eV": 1.1, "below_conduction_band_eV": 1.17}]}, "structure": {"cell": {"a": 3.889, "b": 18.713, "c": 12.404}, "sites": [["Sr", "4a", 0, 0.1156, 0], ["Sr", "4a", 0, 0.1231, 0.3794], ["Ga", "4a", 0, 0.4371, 0.2329], ["Al", "4a", 0, 0.2265, 0.6575], ["Se", "4a", 0, 0.0429, 0.6222], ["Se", "4a", 0, 0.2835, 0.0216], ["Se", "4a", 0, 0.3114, 0.2926], ["Se", "4a", 0, 0.3525, 0.687], ["Se", "4a", 0, 0.4956, 0.4007]], "relaxed_in": "r²SCAN+rVV10", "starting_structure": "a calculated one from the Alexandria database"}, "ground_state": {"method": "r²SCAN+rVV10", "program": "our DFT code", "energy_above_hull_meV_per_atom": 67, "magnetic_order": "none"}, "notes_on_the_results": {"notes": ["VASP then ran HSE06 on three of the defect's structures and on the perfect cell, with the atoms held. Those are the states that were stable in r²SCAN or might become so, and the hybrid hasn't tested any other charge. The valence-band top is the perfect cell's highest level, moved by r²SCAN's step from its k-point to the true top, and the gap of 2.3 eV is HSE06's by our DFT code.", "As the Fermi level rises through the gap, the defect's charge seems to go from +1 to −1. (+1/−1) lies 1.10 eV above the valence-band top and 1.17 eV below the conduction-band bottom. It takes more than one electron at once (negative U), and there the charge 0 lies 0.23 eV higher.", "Counting from the valence-band top, the study from r²SCAN+rVV10's energies, in the same gap, has (+1/−1) at 1.10 eV.", "At a charge of +1, it has 5 Se at 2.57 to 2.61 Å, where Sr had 8 Se at 3.09 to 3.69 Å (of which 4 Se are now 4.40 to 4.67 Å away), and lies 1.7 Å off the site. At a charge of −1, it has 8 Se at 2.97 to 3.65 Å, where Sr had 8 Se at 3.09 to 3.69 Å.", "The study in r²SCAN has these doubts, which the hybrid hasn't tested. A separate search, for the crystal's doping limits, found this defect lower, with a formation energy at the valence-band top of 2.33 eV at a charge of −1, though perhaps on another site. So a stable charge or a level may be missing or wrong here."], "on_the_method": {"known_error": "This sort of defect wasn't checked systematically, but donors' levels deeper than 0.1 eV were 0.3 eV from measured ones on average, and anion vacancies' 0.5 eV."}}, "run_times": {"this_property": ["Our DFT code, r²SCAN single point, 2 runs (18 atoms): 13 s (20 k-points) and 39 s (80 k-points) on 4 vCPUs (AMD EPYC).", "Our DFT code, r²SCAN single point with band energies (18 atoms, 20 k-points, bands at 48 k-points): 17 s on 16 vCPUs (AMD EPYC).", "Our DFT code, r²SCAN single point with band energies, 2 runs (18 atoms): 20 s (20 k-points, bands at 8 k-points) and 31 s (81 k-points, bands at 4 k-points) on 4 vCPUs (AMD EPYC).", "Our DFT code, HSE06 single point with band energies (18 atoms, 20 k-points, bands at 1 k-point): 3.3 min on 16 vCPUs (AMD EPYC).", "Our DFT code, r²SCAN DFPT Γ-point phonons, permittivity and Born charges with their ground state (18 atoms, 40 k-points, further k-points of its own for the field's response): 2.8 min on 16 vCPUs (AMD EPYC).", "pydefect, finite-size charge corrections, 14 runs: 2 to 3 s each on 4 vCPUs, summing to 32 s.", "Its runs, timed or not, include those on the perfect crystal, and the semilocal search for the defect's structures."]}}